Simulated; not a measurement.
{"formula": "PbSe", "space_group": "Fm-3m", "property": "a dopant's or impurity's charge states, levels and formation energy", "of": {"defect": "Al on Pb's site"}, "series": ["Guests on Pb's site in PbSe (Fm-3m)", "Al on Pb's site in different crystals"], "results": {"r²SCAN+rVV10": {"method": {"name": "r²SCAN+rVV10 supercell at one k-point, searched from several starting structures in PBEsol, corrected for its size, and set against HSE06's band edges, with the energies of the states that are stable or nearly so from a larger supercell of 128 atoms at four k-points", "program": "VASP 6.6.1 for the supercells and the alignment of the band edges, and our DFT code for the host's permittivities, gap in HSE06 and competing phases, with our own scripts for the search, the relaxations and the size correction", "known_error": "As it's run here, 23 levels of single acceptors were 0.20 eV from measured ones on average, or 48% of their mean depth, and mostly too deep. It gave no value for 1 more, which may be the harder ones. For impurities of all sorts it missed our pass mark in Ge, since it lacked over a fifth of the levels and it often mistook the change from one guest to another: 29 levels were 24% of the gap off on average, and mostly too high. The tests of the method as it's run here weren't blind: the calculation, and our rules for which values count, were refined after results on those cases had been seen, though nothing was fitted to them. With earlier builds and no larger supercell, a blind test missed our pass mark on 15 acceptors, whose depths were 0.20 eV from measured ones on average (75% of the mean depth), and mostly too large. Formation energies were checked only for 8 interstitial 3d metals in Si, and were 0.43 eV (16%) from measured ones on average, and mostly too low.", "formation_energies": "They are VASP's, all lowered by 0.01 eV, which is our DFT code's difference from it on single points at a charge of +1, each with its own elements. That is because VASP's PAW files here are lighter."}, "values": {"host_band_gap_in_HSE06_eV": 0.72, "stable_charges": [1, 0], "transition_levels": [{"charges": "+1/0", "rests_on": "a hydrogen-like model with r²SCAN's band mass", "above_valence_band_eV": 0.72, "below_conduction_band_eV": 0.0, "kind": "shallow donor"}], "formation_energy_with_fermi_level_at_valence_band_top_eV": {"+1": -0.33, "0": 0.39}, "formation_energy_with_fermi_level_in_mid_gap_eV": 0.03, "growth_for_these_energies": {"chemical_potentials_from_elements_at_0_K_eV": {"Al": 0.0, "Pb": 0.0}}}, "bader_charges": {"method": "Bader's partition of r²SCAN+rVV10's density in our DFT code, on VASP's structures and spins, in units of e. They are usually much smaller than formal charges.", "by_the_cell's_charge": {"+1": {"guest": 2.22, "atom_that_it_replaces": 0.96, "nearest_neighbours": [{"element": "Se", "count": 4, "mean_charge": -1.17, "in_the_perfect_crystal": -0.96}]}}}, "second_code": {"method": "Our DFT code repeated the stable states in r²SCAN+rVV10 as single points on VASP's structures and spins, with its own PAW files and its own energies of the elements. It then searched each for a lower electronic state, with the spin free and the atoms held. The structures, the band edges, any change in a larger supercell and any hydrogen-like estimate are taken from the first calculation, so those aren't checked.", "formation_energy_from_the_elements_in_mid_gap": {"VASP_eV": 0.04, "dft_eV": 0.03}, "search_by_charge": {"+1": "It found no state more than 0.05 eV lower."}}}, "HSE06": {"method": {"name": "HSE06 supercell at one k-point, with the atoms relaxed from where r²SCAN+rVV10 left them after a search in PBEsol, and corrected for its size, with r²SCAN+rVV10's changes of energy in a larger supercell of 128 atoms at four k-points", "program": "Our DFT code, after the semilocal runs in VASP 6.6.1, with our own scripts for the search, the relaxations and the size correction", "known_error": "As it's run here, 22 levels of single acceptors were 0.12 eV from measured ones on average, or 29% of their mean depth. It gave no value for 2 more, which may be the harder ones. For impurities of all sorts it missed our pass mark in Ge, since it lacked over a fifth of the levels and it often mistook the change from one guest to another: 30 levels were 24% of the gap off on average, and mostly too high. The tests of the method as it's run here weren't blind: the calculation, and our rules for which values count, were refined after results on those cases had been seen, though nothing was fitted to them."}, "values": {"host_band_gap_eV": 0.72, "stable_charges": [1, 0], "transition_levels": [{"charges": "+1/0", "rests_on": "a hydrogen-like model with r²SCAN's band mass", "above_valence_band_eV": 0.72, "below_conduction_band_eV": 0.0, "kind": "shallow donor"}]}}, "DD-RSH-CAM": {"method": {"name": "DD-RSH-CAM supercell at one k-point, with the atoms relaxed from where r²SCAN+rVV10 left them after a search in PBEsol, and corrected for its size, with r²SCAN+rVV10's changes of energy in a larger supercell of 128 atoms at four k-points", "program": "Our DFT code, after the semilocal runs in VASP 6.6.1, with our own scripts for the search, the relaxations and the size correction", "known_error": "As it's run here, 20 levels of single acceptors were 0.53 eV from measured ones on average, or 122% of their mean depth, and mostly too deep. We count that as a miss. It gave no value for 4 more, which may be the harder ones. For impurities of all sorts it missed our pass mark in Ge, since it lacked over a fifth of the levels and it often mistook the change from one guest to another: 30 levels were 23% of the gap off on average, and mostly too high. The tests of the method as it's run here weren't blind: the calculation, and our rules for which values count, were refined after results on those cases had been seen, though nothing was fitted to them."}, "values": {"host_band_gap_eV": 0.54, "stable_charges": [1, 0], "transition_levels": [{"charges": "+1/0", "rests_on": "a hydrogen-like model with r²SCAN's band mass", "above_valence_band_eV": 0.54, "below_conduction_band_eV": 0.0, "kind": "shallow donor"}]}}}, "agreement": "The functionals r²SCAN+rVV10, HSE06 and DD-RSH-CAM agree that this defect can turn positive (a donor level), and that it is stable at a charge of +1 and 0. A level counts here however deep it is, and needn't dope the crystal. The one level that can be compared is (+1/0): r²SCAN+rVV10, HSE06 and DD-RSH-CAM make it shallow by the same hydrogen-like model, and differ by under 1% of the gap. These results aren't independent: the hybrids start from r²SCAN+rVV10's structures and spins, or from each other's, and try no other charge, and r²SCAN+rVV10 takes HSE06's band edges.", "formation_energy_from_the_elements_in_mid_gap": {"about": "The guest comes from its element at 0 K, and any atom that it replaces returns to its own, so no compound limits their chemical potentials. The Fermi level is in the middle of HSE06's gap, and each method has its own lowest charge there. The elements have r²SCAN's structures and magnetic orders in each method, but for weak moments and moves worth under 0.05 eV, and any change that r²SCAN found in a larger supercell is added in each. Unless it's noted otherwise, the r²SCAN and rev-vdW-DF2 values are VASP's, shifted by our DFT code's difference from it on single points in r²SCAN. The HSE06 value comes from the same code and supercells as its levels, with no dispersion forces. The rev-vdW-DF2 value comes from single points in VASP on r²SCAN's structures and spins, at each charge within 0.5 eV of the lowest in r²SCAN. HSE06's and rev-vdW-DF2's formation energies haven't been checked against measurements.", "r²SCAN+rVV10": {"program": "VASP, shifted towards our DFT code", "charge": 1, "energy_eV": 0.03}, "HSE06": {"program": "our DFT code", "charge": 1, "energy_eV": -0.27, "by_charge_with_fermi_level_at_valence_band_top_eV": {"+1": -0.63}}, "rev-vdW-DF2": {"program": "VASP, shifted towards our DFT code", "charge": 1, "energy_eV": 0.03}, "agreement": {"on_the_sign": "too near zero to tell", "spread_eV": 0.3, "spread_as_percent_of_the_mean_size": 273}}, "explaining_quantities": {"about": "These are for the first supercell, and the charges that came out stable, except those whose energy is only an estimate. Each functional relaxes from the last one's structure, and stops once it's predicted to gain under 8 meV more (16 in r²SCAN, after its first step), so distances may be a few hundredths of an Å off its own minimum, or still the last one's. One k-point can split bonds that should be equal, by as much as 6% for a soft centre in a narrow gap, and so a splitting of that size doesn't show a real distortion. A guest's move off its site may be false too. Orbitals are Kohn–Sham ones at the supercell's one k-point, which misses the band edges, and count from that functional's own valence-band top with no correction for the cell's charge, so they aren't transition levels. The nearest atoms needn't all be bonded.", "host_band_edges_on_r²SCAN+rVV10's_structure_with_the_mean_potentials_aligned": {"r²SCAN+rVV10": {"valence_band_top_eV": 0.0, "conduction_band_bottom_eV": 0.57}, "HSE06": {"valence_band_top_eV": -0.12, "conduction_band_bottom_eV": 0.6}}, "host_static_permittivity_in_r²SCAN_principal_values": [215.4, 215.4, 215.4], "r²SCAN+rVV10": {"moments_and_shares": "within VASP's atomic spheres", "nearest_atoms_of_the_replaced_atom_Å": {"Se": [3.07, 3.07, 3.07, 3.07, 3.07, 3.07]}, "by_charge": {"+1": {"nearest_atoms_Å": {"Se": [2.42, 2.42, 2.43, 2.43, 3.71, 3.71]}, "guest_off_its_site_Å": 0.66, "largest_move_of_a_host_atom_Å": 0.79, "the_cell's_moment_μB": 0, "highest_filled_orbital": {"eV": -0.43, "percent_on_the_guest": 0}, "lowest_empty_orbital": {"eV": 0.88, "percent_on_the_guest": 3}}}}, "HSE06": {"moments_and_shares": "Hirshfeld's and Voronoi's, in our DFT code", "nearest_atoms_of_the_replaced_atom_Å": {"Se": [3.07, 3.07, 3.07, 3.07, 3.07, 3.07]}, "by_charge": {"+1": {"nearest_atoms_Å": {"Se": [2.42, 2.43, 2.44, 2.44, 3.73, 3.74]}, "guest_off_its_site_Å": 0.66, "largest_move_of_a_host_atom_Å": 0.79, "the_cell's_moment_μB": 0, "highest_filled_orbital": {"eV": -0.49, "percent_on_the_guest": 1}, "lowest_empty_orbital": {"eV": 1.1, "percent_on_the_guest": 3}}}}, "DD-RSH-CAM": {"moments_and_shares": "Hirshfeld's and Voronoi's, in our DFT code", "nearest_atoms_of_the_replaced_atom_Å": {"Se": [3.07, 3.07, 3.07, 3.07, 3.07, 3.07]}, "by_charge": {"+1": {"nearest_atoms_Å": {"Se": [2.42, 2.43, 2.44, 2.44, 3.72, 3.73]}, "guest_off_its_site_Å": 0.66, "largest_move_of_a_host_atom_Å": 0.79, "the_cell's_moment_μB": 0, "highest_filled_orbital": {"eV": -0.51, "percent_on_the_guest": 1}, "lowest_empty_orbital": {"eV": 0.91, "percent_on_the_guest": 3}}}}}, "structure": {"host": {"relaxed_in": "r²SCAN+rVV10", "relaxed_by": "our DFT code", "cell": {"a": 6.141}, "sites": [["Pb", "4a", 0, 0, 0], ["Se", "4b", 0.5, 0.5, 0.5]], "starting_structure": "a measured one from the Crystallography Open Database"}, "defect_in_r²SCAN+rVV10": {"supercell_vectors_Å": [[9.211, 0.0, -9.211], [0.0, 9.211, -9.211], [9.211, 9.211, 0.0]], "the_16_nearest_atoms_from_the_guest_by_charge_Å": {"+1": [["Se", -0.54, 2.29, -0.54], ["Se", -0.54, -2.29, -0.54], ["Se", 2.39, -0.01, -0.45], ["Se", -0.44, 0.0, 2.39], ["Se", -0.5, -0.01, -3.68], ["Se", -3.68, -0.01, -0.5], ["Pb", 2.74, 0.01, 2.73], ["Pb", -0.41, -3.08, 2.64], ["Pb", 2.64, -3.08, -0.42], ["Pb", -0.41, 3.09, 2.63], ["Pb", 2.64, 3.09, -0.41], ["Pb", -3.52, 0.01, 2.62], ["Pb", 2.62, 0.01, -3.52], ["Pb", -3.49, -2.98, -0.42], ["Pb", -0.42, -2.98, -3.49], ["Pb", -3.49, 2.99, -0.42]]}}}, "notes": {"on all the methods": ["Charges from +1 to −1 were calculated, in a supercell of 54 atoms whose images lie 13.0 Å apart. There, at one mean-value k-point, away from Γ, VASP relaxed 20 defect structures with PBEsol, and then, with r²SCAN+rVV10, the best at each charge that the defect held. A relaxation stops, often at its first step in the second functional, once it is predicted to gain under 4 meV more in the first or 8 meV in the second (16 after its first step), and that gain is counted. One that runs out of steps may have up to 50 meV left. The size correction (after Kumagai and Oba) uses a static permittivity of over 200. Of the structures in PBEsol, 12 began from random distortions, at a charge of +1. Where PBEsol left other forms near the best there, the lowest few were relaxed in r²SCAN+rVV10 too. That stage found no clearly lower state that is counted. Since the first supercell's size can decide between close structures, two more of them, at a charge of +1, were relaxed in r²SCAN+rVV10 in a larger one too. No clearly lower state came of that.", "Only the nearest neighbours are listed, so longer bonds may be left out.", "Every value leaves out spin–orbit coupling, which in r²SCAN+rVV10 narrows the host's gap by 0.54 eV (95%).", "The host was relaxed with its symmetry kept. On a coarser k-mesh that both codes took, VASP's gap with the supercell's PAW files differs from our DFT code's in HSE06 by +0.020 eV (+2.7%), and in DD-RSH-CAM by +0.061 eV (+11.4%). The conduction-band bottom is set by our DFT code's gap, so depths below it from VASP's cells would change by as much against VASP's own.", "DD-RSH-CAM's share of exact exchange comes from the electronic permittivity in r²SCAN, and wasn't made self-consistent. Fitted to the screening in the random-phase approximation on r²SCAN's bands, its inverse range is 1.19 Å⁻¹.", "Spin–orbit coupling closes the host's gap in r²SCAN, or nearly does, and may invert its bands, so that gap's change may understate how far the edges move.", "The search can still miss a lower structure. In 91 settled defects of a random sample, twelve further random starting structures at each charge that they held lowered the least energy at some Fermi level by over 0.1 eV in 11, in r²SCAN's first supercell. The median of those falls was 0.4 eV (17% of the gap), and the largest 1.9 eV. Counting unstable charges too, 27 of 424 states fell by over 0.1 eV. This record's values include no such further random structures.", "To scale any error here, 0.1 eV is 14% of this crystal's gap in HSE06. The tests and other runs of ours that the methods' notes cite mostly used earlier builds of the programs."], "on r²SCAN+rVV10": ["Aligned by the mean electrostatic potential, HSE06's valence-band top lies 0.12 eV below r²SCAN+rVV10's, and its conduction-band bottom 0.03 eV above r²SCAN+rVV10's, whose gap is 0.57 eV with the supercell's settings. Unless it is said below, a deep level stays put while those edges move, so its depth changes by that edge's shift.", "With r²SCAN+rVV10, VASP also relaxed the states that are stable or nearly so in a larger supercell, of 128 atoms whose images lie 17.4 Å apart, and corrected them likewise. That changed their energies by +0.27 eV at +1. In that cell they and the perfect crystal were last relaxed with four k-points in place of one, which by itself changed their energies by up to 0.05 eV. The results include those changes, while the structures are the first cell's. Any other charge takes the change of the nearest one that was repeated. Counting from the valence-band top, the first cell alone gave (+1/0) shallow, under 0.01 eV from the conduction-band bottom by a hydrogen-like model. A still larger cell might move the formation energy by up to as much again, either way.", "The level (+1/0) is shallow: no deeper state of its electron was found by a search that began in PBEsol, and a hydrogen-like model with a calculated band mass of 0.17 free-electron masses binds it by under 0.01 eV.", "At a charge of +1, it has 4 Se at 2.42 Å, where Pb had 6 Se at 3.07 Å (of which 2 Se are now 3.71 Å away), and lies 0.7 Å off the site, and 2 Se atoms have moved 0.8 Å towards the defect's site.", "The formation energies count from the elements at 0 K, and not from a real growth, since a compound that limits that is held out so that predictions can be checked on it. So they don't tell how readily the defect forms, and may be below zero."], "on HSE06": ["Our DFT code then relaxed the perfect cell and two of the defect's structures in HSE06, on the same lattice but without dispersion forces. The perfect cell's atoms hardly moved. The valence-band top is the perfect cell's highest level, moved by HSE06's step from its k-point to the true top, and the gap of 0.7 eV is HSE06's by our DFT code.", "At each structure's end our DFT code searched for a lower electronic state, with the net spin free. The atoms were held in that search, so it can miss a state that is lower only once they have moved. For the states that count it found none more than 0.03 eV lower.", "With r²SCAN+rVV10, VASP also relaxed the states that are stable or nearly so in a larger supercell, of 128 atoms whose images lie 17.4 Å apart, and corrected them likewise. That changed their energies by +0.27 eV at +1. In that cell they and the perfect crystal were last relaxed with four k-points in place of one, which by itself changed their energies by up to 0.05 eV. HSE06 wasn't run in that cell, and its energies at those charges are given the same changes. Any other charge takes the change of the nearest one that was repeated.", "As the Fermi level rises through the gap, the defect's charge goes from +1 to 0. (+1/0) is shallow: no deeper state of its electron was found, and a hydrogen-like model with a calculated band mass of 0.17 free-electron masses binds it by under 0.01 eV. No negative state was found to be stable in the gap.", "Counting from the valence-band top, the study from r²SCAN+rVV10's energies, in the same gap, has (+1/0) shallow, under 0.01 eV from the conduction-band bottom by a hydrogen-like model.", "At a charge of +1, it has 4 Se at 2.43 Å, where Pb had 6 Se at 3.07 Å (of which 2 Se are now 3.74 Å away), and lies 0.7 Å off the site, and 2 Se atoms have moved 0.8 Å towards the defect's site.", "In HSE06 some of the charge is in a band at a charge of 0, so that state is left out.", "The defect's own relaxation in HSE06 gained 0.02 eV at +1.", "These further numbers aren't settled. A state at a charge of 0 isn't counted, since some of the charge is in a band. If it is counted, then by HSE06's own states, at +1 and 0, (+1/0) lies 0.25 eV inside the conduction band. The energy of so spread an electron depends on the cell. At its one k-point, the perfect crystal's lowest empty level lies 0.36 eV above the conduction-band bottom, and the electron gains up to 0.08 eV by exchange with itself.", "A shallow level's depth isn't the hybrid's own, since the model takes the mass and permittivity that the study in r²SCAN used."], "on DD-RSH-CAM": ["Our DFT code then relaxed the perfect cell and two of the defect's structures in DD-RSH-CAM, on the same lattice but without dispersion forces. The perfect cell's atoms hardly moved. The valence-band top is the perfect cell's highest level, moved by DD-RSH-CAM's step from its k-point to the true top, and the gap of 0.5 eV is DD-RSH-CAM's by our DFT code. DD-RSH-CAM's share of exact exchange falls from 100% at short range to 6% at long range, which is the inverse of the crystal's electronic permittivity, and is half way between at 0.4 Å.", "At each structure's end our DFT code searched for a lower electronic state, with the net spin free. The atoms were held in that search, so it can miss a state that is lower only once they have moved. For the states that count it found none more than 0.03 eV lower.", "With r²SCAN+rVV10, VASP also relaxed the states that are stable or nearly so in a larger supercell, of 128 atoms whose images lie 17.4 Å apart, and corrected them likewise. That changed their energies by +0.27 eV at +1. In that cell they and the perfect crystal were last relaxed with four k-points in place of one, which by itself changed their energies by up to 0.05 eV. DD-RSH-CAM wasn't run in that cell, and its energies at those charges are given the same changes. Any other charge takes the change of the nearest one that was repeated.", "As the Fermi level rises through the gap, the defect's charge goes from +1 to 0. (+1/0) is shallow: no deeper state of its electron was found, and a hydrogen-like model with a calculated band mass of 0.17 free-electron masses binds it by under 0.01 eV. No negative state was found to be stable in the gap.", "Counting from the valence-band top, the study from r²SCAN+rVV10's energies, in HSE06's gap of 0.7 eV, has (+1/0) shallow, under 0.01 eV from the conduction-band bottom by a hydrogen-like model.", "At a charge of +1, it has 4 Se at 2.43 Å, where Pb had 6 Se at 3.07 Å (of which 2 Se are now 3.72 Å away), and lies 0.7 Å off the site, and 2 Se atoms have moved 0.8 Å towards the defect's site.", "In DD-RSH-CAM some of the charge is in a band at a charge of 0, so that state is left out.", "The defect's own relaxation in DD-RSH-CAM gained 0.01 eV at +1.", "These further numbers aren't settled. A state at a charge of 0 isn't counted, since some of the charge is in a band. If it is counted, then by DD-RSH-CAM's own states, at +1 and 0, (+1/0) lies 0.25 eV inside the conduction band. The energy of so spread an electron depends on the cell. At its one k-point, the perfect crystal's lowest empty level lies 0.36 eV above the conduction-band bottom, and the electron gains up to 0.10 eV by exchange with itself.", "A shallow level's depth isn't the hybrid's own, since the model takes the mass and permittivity that the study in r²SCAN used."]}, "run_times": ["HSE06 single point, with a search for lower states, in our DFT code (54 atoms): 208 s on 8 vCPUs (AMD EPYC).", "HSE06 relaxation, with a search for lower states, in our DFT code, 3 runs (54 atoms): 107 to 661 s each on 8 vCPUs (AMD EPYC, Intel Xeon).", "HSE06 band edges of the host in our DFT code (2 atoms): 6 s on 16 vCPUs (AMD EPYC).", "DD-RSH-CAM single point, with a search for lower states, in our DFT code (54 atoms): 393 s on 8 vCPUs (AMD EPYC).", "DD-RSH-CAM relaxation, with a search for lower states, in our DFT code, 3 runs (54 atoms): 129 to 869 s each on 8 vCPUs (AMD EPYC, Intel Xeon).", "DD-RSH-CAM band edges of the host in our DFT code (2 atoms): 6 s on 16 vCPUs (AMD EPYC).", "HSE06 single point of a reference in our DFT code, 2 runs (1 atoms): 11 to 15 s each on 8 vCPUs (AMD EPYC).", "r²SCAN+rVV10 single point, with a search for lower states, in our DFT code, 2 runs (54 atoms): 60 to 124 s each on 8 vCPUs (AMD EPYC, Intel Xeon).", "r²SCAN+rVV10 single point of a reference in our DFT code, 2 runs (1 atoms): 2 to 4 s each on 8 vCPUs (AMD EPYC)."]}